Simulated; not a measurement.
{"formula": "K3Y2ScS6", "space_group": "C2/m", "property": "lattice thermal conductivity", "of": {"temperature_K": 300}, "method": {"name": "the phonons' Boltzmann equation with three-phonon, four-phonon and isotope scattering, and wave-like tunnelling between branches, on forces from r²SCAN+rVV10", "program": "The DFT code, phono3py 4.13 and FourPhonon 1.3, with our own scripts for the force constants", "known_error": "In our test of r²SCAN near 300 K on 44 crystals that are bonded in three dimensions, it lay typically 13% above single crystals' measured values and 50% above polycrystals', and one in ten was off by a factor of 2."}, "notes": ["Y and Sc are ordered here on sites with like surroundings, over which a real sample may mix them at random. The conductivity is the ordered model's. Scattering by disorder is left out, so the disordered alloy's may be several times lower, above all where it mixes unlike masses.", "The conductivity is a mean over directions, for the perfect lattice as it is at 0 K, whether or not that survives to this temperature.", "The force constants were fitted to the forces in 118 randomly displaced supercells, with Born charges found by perturbation theory with r²SCAN.", "The strongest bonds set the cubic forces' share, which says little of a loosely held atom.", "The carriers' medians are weighted by the heat that each mode carries, and that of the free path needn't be the product of the other two. These medians follow whichever modes still carry the heat, so more scattering can raise them.", "Branches are counted from the lowest at each wavevector.", "The phonons' mesh has 810 wavevectors, and a listed mode's share of the heat is that of all its equivalent wavevectors together. The modes nearest Γ also stand for the longer waves that the mesh misses, so their shares, and those of the lowest frequencies, depend on the mesh.", "Tunnelling between branches is in the conductivity, and is left out of the shares of the heat and of the medians.", "An element's sites are numbered in the order in which the structure lists them.", "Wavevectors q are in the reciprocal axes of the conventional cell.", "The remaining notes are on the crystal's structure and ground state.", "The gap in r²SCAN+rVV10 is typically 20 to 30% too narrow, by our tests."], "structure": {"cell": {"a": 6.85, "b": 11.867, "c": 7.606, "beta": 107.5}, "sites": [["K", "2a", 0, 0, 0], ["K", "4g", 0, 0.3313, 0], ["Y", "4h", 0, 0.1664, 0.5], ["Sc", "2d", 0, 0.5, 0.5], ["S", "4i", 0.2461, 0, 0.7012], ["S", "8j", 0.2275, 0.3394, 0.7007]], "relaxed_in": "r²SCAN+rVV10", "starting_structure": "a calculated one from the Alexandria database"}, "values": {"conductivity_W_per_m_K": 4.0, "conductivity_by_axis_W_per_m_K": {"a": 5.0, "b": 4.4, "c": 3.1}, "principal_conductivities_W_per_m_K": [2.8, 4.4, 5.0], "isotopically_pure_conductivity_W_per_m_K": 4.1, "conductivity_in_100_nm_grains_W_per_m_K": 2.9, "conductivity_by_axis_within_one_100_nm_grain_W_per_m_K": {"a": 3.5, "b": 3.3, "c": 2.1}, "frequency_below_which_heat_is_carried_in_100_nm_grains_cm-1": {"50%": 75, "90%": 161}, "percent_of_heat_by_the_lowest_three_branches_in_100_nm_grains": 68, "lattice_thermal_diffusivity_mm2_per_s": 2.6, "isochoric_heat_capacity_MJ_per_m3_K": 1.57, "heat_carriers": {"median_free_path_nm": 27, "median_speed_km_per_s": 2.9, "median_lifetime_ps": 8.7, "percent_of_heat_capacity_that_carries_half_the_heat": 1.5}, "frequency_below_which_heat_is_carried_cm-1": {"50%": 65, "90%": 145}, "percent_of_heat_by_frequency_cm-1": {"0 to 20": 5, "20 to 40": 22, "40 to 60": 18, "60 to 80": 22, "80 to 100": 12, "100 to 120": 7, "120 to 140": 4, "140 to 160": 3, "160 to 180": 2, "180 to 200": 1, "over 200": 5}, "percent_of_heat_by_branch": {"1": 28, "2": 21, "3": 27, "4": 3, "5": 2, "6": 2, "7 to 36": 17}, "modes_that_carry_the_most_heat": [{"branch": 3, "at": "q = (1/9, 0, 0)", "equivalent_wavevectors": 2, "frequency_cm-1": 31, "speed_km_per_s": 5.6, "lifetime_ps": 61, "percent_of_heat": 3.2}, {"branch": 3, "at": "q = (0, 0, 1/9)", "equivalent_wavevectors": 2, "frequency_cm-1": 27, "speed_km_per_s": 5.2, "lifetime_ps": 64, "percent_of_heat": 2.6}, {"branch": 1, "at": "q = (1/9, 0, −1/9)", "equivalent_wavevectors": 2, "frequency_cm-1": 19, "speed_km_per_s": 3.0, "lifetime_ps": 150, "percent_of_heat": 2.2}, {"branch": 3, "at": "q = (0, 1/5, 0)", "equivalent_wavevectors": 2, "frequency_cm-1": 33, "speed_km_per_s": 5.8, "lifetime_ps": 30, "percent_of_heat": 1.8}, {"branch": 1, "at": "q = (0, 1/5, 1/9)", "equivalent_wavevectors": 4, "frequency_cm-1": 24, "speed_km_per_s": 3.4, "lifetime_ps": 48, "percent_of_heat": 1.6}, {"branch": 3, "at": "q = (1/9, 1/5, −1/9)", "equivalent_wavevectors": 4, "frequency_cm-1": 47, "speed_km_per_s": 5.5, "lifetime_ps": 19, "percent_of_heat": 1.6}, {"branch": 2, "at": "q = (1/9, 0, −1/9)", "equivalent_wavevectors": 2, "frequency_cm-1": 19, "speed_km_per_s": 3.0, "lifetime_ps": 88, "percent_of_heat": 1.3}, {"branch": 1, "at": "q = (1/9, 0, 1/9)", "equivalent_wavevectors": 2, "frequency_cm-1": 28, "speed_km_per_s": 3.2, "lifetime_ps": 84, "percent_of_heat": 1.1}], "heat_capacity_weighted_anharmonic_linewidth_percent_of_frequency": 1.3, "cubic_forces_at_classical_thermal_displacements_percent_of_harmonic": 18, "four_phonon_percent_of_heat_carrying_phonons_scattering": 6, "tunnelling_percent_of_conductivity": 5}, "ground_state": {"method": "r²SCAN+rVV10", "program": "dft", "energy_above_hull_meV_per_atom": 8, "magnetic_order": "none"}, "notes_on_the_results": {"notes": ["The direction of the lowest principal value lies 2° from the normal to a and b.", "The conductivity would be 6% higher without four-phonon scattering, and unchanged in the relaxation-time approximation.", "Our own correction for the longest sound waves, which phono3py's mesh samples poorly, gives 10% of the conductivity.", "The grains' walls are taken to scatter every phonon. The conductivity in grains includes 0.20 W/(m K) of tunnelling, which was calculated again with the walls' scattering added to the modes' widths. The values by axis within one grain include tunnelling.", "Tunnelling isn't calculated again for the mean values without four-phonon scattering and with one isotope of each element, but is held at 0.20 W/(m K).", "By the fitted force constants, the lowest optical mode at Γ is 110 cm⁻¹, with 87% of its kinetic energy on Y and 13% on S; and the lowest mode of the waves that double the cell, at q = (0, 0, 1/2), is 56 cm⁻¹, moving the atoms mostly along a, with 52% of its kinetic energy on Y, 36% on S (24% on S2 and 12% on S1) and 12% on Sc. A mode can be low because its atoms are heavy, so these shares needn't show which atom is held most loosely.", "A separate calculation of its harmonic spectrum, by frozen waves, found no imaginary mode at its own wavevectors."]}, "run_times": {"this_property": ["Drawing of randomly displaced supercells: 1 s on 4 vCPUs (Intel Xeon).", "r²SCAN+rVV10 single point, 122 runs: from 8 s (36 atoms, 2×2×2 k-mesh) to 46 s (60 atoms, 16 k-points) on 16 vCPUs (Intel Xeon), summing to 33 min.", "r²SCAN DFPT permittivity and Born charges with their ground state (12 atoms, 60 k-points, further k-points of its own for the field's response): 35 s on 16 vCPUs (Intel Xeon).", "phono3py and FourPhonon, phonon Boltzmann transport with three-phonon scattering and randomly sampled four-phonon processes, after a fit of force constants to given forces (12 atoms, 810 three-phonon q-points): 5.2 min on 16 vCPUs (AMD EPYC).", "Together these used 10 vCPU-hours."]}}